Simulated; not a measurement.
{"formula": "YSc5Al6", "space_group": "Immm", "property": "electric field gradients and quadrupole couplings", "method": {"name": "r²SCAN", "program": "dft", "known_error": "In our tests on 74 crystals, 83 quadrupole couplings of various elements lay typically 10% from the measured ones, and within 25% four times in five, though small ones can be far off."}, "notes": ["The gradients are for atoms at rest. Vzz is the tensor's principal value of largest size. A coupling is the size of eQVzz/h, for the isotope's tabulated quadrupole moment Q (Stone, IAEA, INDC(NDS)-0833, 2021). A site's number counts its element's sites in the structure's order."], "caution": "Some of these results are doubtful; see the notes after them.", "values": {"sites": {"Y": {"Vzz_1e21_V_per_m2": -0.82, "asymmetry": 0.78}, "Sc1": {"Vzz_1e21_V_per_m2": -0.67, "asymmetry": 0.05, "isotope": "45Sc", "quadrupole_coupling_size_MHz": 3.55, "highest_NQR_line_MHz": 0.76}, "Sc2": {"Vzz_1e21_V_per_m2": 0.13, "asymmetry": 0.99, "isotope": "45Sc", "quadrupole_coupling_size_MHz": 0.689, "highest_NQR_line_MHz": 0.132}, "Sc3": {"Vzz_1e21_V_per_m2": 0.4, "asymmetry": 0.14, "isotope": "45Sc", "quadrupole_coupling_size_MHz": 2.13, "highest_NQR_line_MHz": 0.456}, "Al1": {"Vzz_1e21_V_per_m2": 0.21, "asymmetry": 0.4, "Vzz_axis": "along c", "isotope": "27Al", "quadrupole_coupling_size_MHz": 0.738, "highest_NQR_line_MHz": 0.215}, "Al2": {"Vzz_1e21_V_per_m2": -0.09, "asymmetry": 0.36, "Vzz_axis": "along its bonds to Sc and Y", "isotope": "27Al", "quadrupole_coupling_size_MHz": 0.302, "highest_NQR_line_MHz": 0.088}}}, "structure": {"cell": {"a": 4.825, "b": 6.809, "c": 14.48}, "sites": [["Y", "2a", 0, 0, 0], ["Sc", "2d", 0.5, 0, 0.5], ["Sc", "4i", 0, 0, 0.3309], ["Sc", "4j", 0.5, 0, 0.1628], ["Al", "4h", 0, 0.2316, 0.5], ["Al", "8l", 0, 0.2594, 0.1708]], "relaxed_in": "r²SCAN", "starting_structure": "a calculated one from the Alexandria database"}, "ground_state": {"method": "r²SCAN", "program": "dft", "energy_above_hull_meV_per_atom": 27, "magnetic_order": "none"}, "notes_on_the_results": {"notes": ["At Al1, a coarser mesh of k-points changes the gradient by 8%.", "At Al2, a coarser mesh of k-points changes the gradient by 17%.", "By Löwdin's projections, Al1's p orbital along the axis of Vzz holds 0.82 electrons, and the two across it 0.82 each on average; Al2's p orbital along the axis of Vzz holds 0.82 electrons, and the two across it 0.82 each on average. These counts move charge from anions to cations, so they compare only between sites with like neighbours, and to about 0.03 electron. In our tests an imbalance of under 0.2 electron followed the gradient poorly.", "At Y, Sc1, Sc2 and Sc3, a coarser mesh of k-points may change the gradient by up to a quarter, or by 0.04 × 10²¹ V/m² where it is small.", "Where the asymmetry is near 1, Vzz's sign and axis say little."]}, "run_times": {"this_property": ["r²SCAN single point with electric field gradients, 2 runs (12 atoms): 7 s (432 k-points) and 12 s (960 k-points) on 16 vCPUs (AMD EPYC).", "r²SCAN single point (12 atoms, 432 k-points): 8 s on 16 vCPUs (AMD EPYC).", "Together these used 7.2 vCPU-minutes."]}}